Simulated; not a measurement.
{"formula": "KLaGeSe4", "space_group": "P2_1", "property": "orbital make-up of the electronic states", "method": {"name": "r²SCAN+rVV10, with Löwdin's projections of the states", "program": "our DFT code", "known_error": "In our tests on 61 crystals, our DFT code and VASP agreed within 0.05 eV on a centre and 1 point on a share nine times in ten, but another choice of orbitals often changes a share by 10 to 60% of itself, and typically moves a centre by 0.1 eV, or by 0.3 for an early metal's d and 0.7 for a metal's p."}, "notes": ["Our DFT code projects the states on free atoms' orbitals, made orthogonal by Löwdin's method, and our own script averages over energy, so counts and shares are approximate.", "A shell's centre is the mean energy of the middle 80% of its filled states, over all its element's atoms, and its marks are the means around their 10% and 90% points. Its count includes its share of the bonds, so a formally empty shell has one too.", "Energies are from the valence-band top, and states are counted down to −12 eV, or −17 for K 3p, La 5d, Ge 4s, Ge 4p and Se 4p. A shell may have gaps between its marks, so its centre is a mean and needn't be a level. Weight in a distant band can pull a mark far out, and the centre too.", "The shares of the highest filled and the lowest empty state are means over any states that are degenerate with them. Those within 0.3 eV can differ, since a flatter band nearby can outweigh that state.", "The rest of the states lies in shells that aren't named, such as most elements' outer s, or in no orbital, as between the atoms. Most metals' empty p shells aren't projected on, so their neighbours' counts and shares take in part of that weight.", "The d shell of La is wide enough to take in part of the neighbours' states, so its weight in the filled states can be too high.", "The f shell of La is empty in the free atom, so its count is mixed in from other states, and its weight in the filled states depends much on the projection.", "r²SCAN puts the empty f levels of La too low, so their share of the lowest empty states can be too high.", "These states are calculated without spin–orbit coupling, which would split Se 4p.", "The remaining notes are on the crystal's structure and ground state.", "The gap in r²SCAN+rVV10 is typically 20 to 30% too narrow, by our tests."], "structure": {"cell": {"a": 6.903, "b": 7.039, "c": 8.914, "beta": 107.88}, "sites": [["K", "2a", 0.2432, 0, 0.4375], ["La", "2a", 0.2673, 0.0075, 0.9447], ["Ge", "2a", 0.2837, 0.4773, 0.1867], ["Se", "2a", 0.0844, 0.4312, 0.9218], ["Se", "2a", 0.0863, 0.4733, 0.3558], ["Se", "2a", 0.4707, 0.7332, 0.7632], ["Se", "2a", 0.4889, 0.7506, 0.2236]], "relaxed_in": "r²SCAN+rVV10", "starting_structure": "a calculated one from the Materials Project"}, "values": {"filled_shells": {"K 3p": {"electrons_per_atom": 6.0, "centre_eV": -13.35, "lower_mark_eV": -13.5, "upper_mark_eV": -13.1}, "La 5d": {"electrons_per_atom": 1.7, "centre_eV": null, "lower_mark_eV": null, "upper_mark_eV": -0.9}, "La 4f": {"electrons_per_atom": 0.2, "centre_eV": -1.1, "lower_mark_eV": -3.1, "upper_mark_eV": -0.4}, "Ge 4s": {"electrons_per_atom": 1.2, "centre_eV": -9.39, "lower_mark_eV": -13.6, "upper_mark_eV": -7.1}, "Ge 4p": {"electrons_per_atom": 2.3, "centre_eV": null, "lower_mark_eV": null, "upper_mark_eV": -2.6}, "Se 4p": {"electrons_per_atom": 4.6, "centre_eV": -1.81, "lower_mark_eV": -4.3, "upper_mark_eV": -0.5}}, "shares_within_0.3_eV_of_the_valence_band_top_percent": {"Se 4p": 92, "La 5d": 3, "La 4f": 2, "Ge 4p": 1, "the rest": 3}, "shares_within_0.3_eV_of_the_conduction_band_bottom_percent": {"Se 4p": 33, "La 5d": 27, "Ge 4s": 27, "La 4f": 4, "Ge 4p": 1, "the rest": 7}, "shares_of_the_highest_filled_state_percent": {"Se 4p": 92, "La 5d": 4, "La 4f": 1, "the rest": 2}, "shares_of_the_lowest_empty_state_percent": {"Se 4p": 37, "Ge 4s": 28, "La 5d": 22, "La 4f": 4, "Ge 4p": 1, "the rest": 9}}, "ground_state": {"method": "r²SCAN+rVV10", "program": "our DFT code", "energy_above_hull_meV_per_atom": 0, "magnetic_order": "none"}, "notes_on_the_results": {"notes": ["Part of La 5d lies far down, among the s bands, which pull its lower mark down to −11.2 eV, and can pull its centre too, which comes out at −2.86 eV, so neither is given as a value.", "Part of Ge 4p lies far down, among the s bands, which pull its lower mark down to −12.2 eV, and can pull its centre too, which comes out at −5.49 eV, so neither is given as a value.", "The highest energy at which K 3p holds most of the states is −13.12 eV, with no empty range between that and the next filled states."]}, "run_times": {"this_property": ["Our DFT code, r²SCAN+rVV10 single point with density of states (14 atoms, 48 k-points, 504-point k-mesh for the density of states): 98 s on 16 vCPUs (AMD EPYC)."]}}